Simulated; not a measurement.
{"formula": "In3CrF6", "space_group": "Fm-3m", "property": "magnetic ordering temperature, exchange couplings and magnons", "method": {"name": "r²SCAN+U (U = 1 eV on Cr) fit to collinear orders' energies, with a classical Monte Carlo", "program": "The DFT code and UppASD 6.0.2", "known_error": "On oxides and fluorides with a U it was mostly too low, and came within a quarter of the measured ordering temperature for 7 of 9 in our first test but only 1 of 11 in a second, where it gave 0.1 to 2 times the measured one, and it was far too high for a ferromagnetic iodide."}, "notes": ["The couplings are from the energies of collinear orders, with the relaxed crystal held. 10 runs were made, in cells of up to 40 atoms. The k-meshes have 16 to 36 points.", "The Curie–Weiss temperature is much rougher than an ordering temperature, and can have the wrong sign where couplings compete.", "A coupling's neighbours are the number of such pairs that an atom of its first site has, on average.", "With the same couplings, quantum spins S would have mean-field and Curie–Weiss temperatures (S + 1)/S times as large as these classical ones.", "With a U the couplings and magnons may still be too strong. Classical spins order too low, which can hide that in the temperature.", "The remaining notes are on the crystal's structure and ground state.", "In our tests on five chlorides and bromides, the gap in r²SCAN with a U was up to 1.5 eV too narrow. We have tested no fluoride, whose gap may be several eV too narrow.", "r²SCAN+U can choose the wrong magnetic order, or give one to a crystal that really has none."], "caution": "Some of these results are doubtful; see the notes after them.", "structure": {"cell": {"a": 8.894}, "sites": [["In", "4a", 0, 0, 0], ["In", "8c", 0.25, 0.25, 0.25], ["Cr", "4b", 0.5, 0.5, 0.5], ["F", "24e", 0.2846, 0, 0]], "relaxed_in": "r²SCAN+U (U = 1 eV on Cr)", "starting_structure": "a calculated one from the Alexandria database"}, "values": {"neel_temperature_K": 1.9, "mean_field_temperature_K": 3.2, "curie_weiss_temperature_K": -9.9, "model_keeps_the_order": true, "magnon_bandwidth_meV": 1.1, "mean_spins_with_what_they_induce_μB": {"Cr": 3.0}, "chief_couplings": [{"pair": "Cr–Cr", "distance_Å": 6.29, "neighbours": 12, "spins": "half opposed", "J_meV": -0.14}, {"pair": "Cr–Cr", "distance_Å": 8.89, "neighbours": 6, "spins": "opposed", "J_meV": -0.14}]}, "ground_state": {"method": "r²SCAN+U", "program": "dft", "energy_above_hull_meV_per_atom": 94, "magnetic_order": "antiferromagnetic"}, "notes_on_the_results": {"notes": ["They are fitted to E = −Σ J e·e over pairs of unit vectors, so a positive J favours parallel spins. There are 2 couplings, out to 8.9 Å, which take in those of longer bonds. The fit misses the energies by 0.02 meV per spin, where those energies span 1.7 meV per spin.", "All of one atom's couplings add up to: Cr +0.83 meV. In such a sum each counts as positive where it favours this order. In the model, parallel spins lie 1.7 meV per spin above this order, with the structure held.", "In the model this order is stable against every small turn, so no spiral, canting or other order lies lower.", "The order's stiffness depends on distant couplings, which stand in for all longer ones, so the Monte Carlo's figure is rough. Couplings that oppose this order cancel 51% of those that favour it. The Monte Carlo's figure is sensitive to errors in that share.", "The magnons are from linear spin-wave theory without anisotropy, and long waves travel at 0.88 km/s in the fastest direction and 0.43 in the slowest. But the long waves depend too much on distant couplings for that to be given as a value.", "The remaining notes are on the crystal's structure and ground state.", "Another structure of this formula, one from Alexandria in space group R-3, lies 73 meV per atom below the crystal."]}, "run_times": {"this_property": ["r²SCAN+U single point, 6 runs (spin-polarised): from 16 s (20 atoms, 32 k-points) to 38 s (40 atoms, 16 k-points) on 4 vCPUs, summing to 2.4 min.", "r²SCAN+U single point, 4 runs (40 atoms, spin-polarised): from 10 s to 15 s (both of those: 18 k-points) on 16 vCPUs (AMD EPYC), summing to 48 s.", "UppASD, classical Heisenberg Monte Carlo temperature scan with the model's ground state and spin waves (2 spins and 18 couplings per cell, supercells of some thousands of spins): 29 s on 16 vCPUs (AMD EPYC).", "Together these used 30 vCPU-minutes."]}}